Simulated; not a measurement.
{"formula": "Ag2F3", "space_group": "R-3c", "property": "plasma frequency and Fermi velocity", "method": {"name": "r²SCAN", "program": "The DFT code and BoltzTraP2 26.3.1", "known_error": "In our tests on 28 metals, its plasma frequencies missed the measured ones by 13% in the median and were mostly too high, most of all in the magnets Fe and FeSn, at 1.7 and 2.6 times the measured."}, "notes": ["BoltzTraP2 interpolated the bands from 1156 irreducible k-points. The sums over the Fermi surface are at 300 K, without spin–orbit coupling. The plasma frequency is Drude's, unscreened. All electrons are taken to have one mean free path λ, which isn't calculated. Correlations that make electrons heavier are left out.", "These are the figures of the magnetic order that is given, and can change much with that order.", "The remaining notes are on the crystal's structure and ground state.", "Without a U, r²SCAN can turn an insulating oxide or halide with moments into a metal.", "r²SCAN can give a metal moments that are too large, or that the real one lacks, and can choose the wrong order."], "caution": "The crystal's structure or ground state is in some doubt; see the notes after the results.", "structure": {"cell": {"a": 5.686, "c": 16.345}, "sites": [["Ag", "12c", 0, 0, 0.1539], ["F", "18e", 0.3096, 0, 0.25]], "relaxed_in": "r²SCAN", "starting_structure": "a calculated one from the Materials Project"}, "values": {"plasma_frequency_eV": 1.67, "rms_fermi_velocity_1e5_m_per_s": 1.65, "resistivity_times_mean_free_path_1e-16_ohm_m2": 31.0, "lowest_plasma_frequency_eV": 1.55, "highest_plasma_frequency_eV": 1.73, "resistivity_times_mean_free_path_along_best_axis_1e-16_ohm_m2": 28.6, "resistivity_times_mean_free_path_along_worst_axis_1e-16_ohm_m2": 37.1, "spin_polarisation_of_current_percent": -100}, "ground_state": {"method": "r²SCAN", "program": "dft", "energy_above_hull_meV_per_atom": 54, "magnetic_order": "ferromagnetic"}, "notes_on_the_results": {"notes": ["The plasma frequency is 1.73 eV in the ab plane and 1.55 along c, with a root mean square of 1.67.", "The resistivity times λ is 28.6 × 10⁻¹⁶ Ω m² in the ab plane and 37.1 along c, with a harmonic mean of 31.0.", "The mean plasma frequency is 0.01 eV for the majority spin and 1.67 eV for the minority spin, which add in squares. In these sums the two spins have 0.00 and 0.60 states per eV and atom. With one relaxation time, the current's spin polarisation is 100%, in favour of the minority spin.", "The remaining notes are on the crystal's structure and ground state.", "The Ag ions lie on a symmetry axis and, by a rough count from the net moment, may have their d level partly filled, and no run started from a Jahn–Teller distortion that alternates from ion to ion. So r²SCAN could have missed a gap that needs such a distortion, or an order of the orbitals or charges."]}, "run_times": {"this_property": ["r²SCAN single point with band energies, 9 runs (10 atoms, 675 k-points, spin-polarised): from 11 s (bands at 55 k-points) to 30 s (bands at 386 k-points) on 16 vCPUs, summing to 3.4 min.", "BoltzTraP2, band interpolation and Boltzmann transport, 4 runs (10 atoms, 10 bands): from 4 s (55 irreducible k-points) to 11 s (1,156 irreducible k-points) on 4 vCPUs (Intel Xeon), summing to 24 s.", "Together these used 57 vCPU-minutes."]}}